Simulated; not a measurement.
{"formula": "LiMgPtO4", "space_group": "Imma", "property": "relaxed structure and formation energy", "method": {"name": "r²SCAN", "program": "our DFT code", "known_error": "On oxides and halides in our tests, it missed measured formation enthalpies by 0.07 eV per atom and volumes by 1% on average. Its competing phases and elements may have used any of our builds. Put on one zero, their energies agreed within 0.13 meV per atom in nine of ten, but about one magnetic run in fifty ended in another state."}, "notes": ["A learned potential took the relaxation's first steps, and DFT finished it. No distortion of lower symmetry was looked for, except any that an order of spins or orbitals brings, so the crystal may be unstable against one.", "The values with spin–orbit coupling rest on a further run, with no atom moved and the spins started along c. All the others leave it out. In our tests on six compounds, our DFT code and VASP differed by 0.01 eV per atom on average in the coupling's effect on the formation energy.", "The hull is built from a list of measured and predicted phases of these elements, in the same method. Most of those were relaxed by a learned potential and then loosely by DFT, which in a few left the potential's cell as it was.", "In our tests the cohesive energies of 22 transition metals missed by 0.4 eV per atom on average, and a compound carries its elements' errors in proportion.", "The states at the Fermi level are averaged over about 0.1 eV.", "A label such as O1 counts that element's sites, in the structure's order.", "The formation energy is relative to bcc Li, hcp Mg, fcc Pt and O₂ molecules.", "Our list of phases has no other structure of this formula, so none was compared.", "Without a U, r²SCAN can turn an insulating oxide or halide with moments into a metal.", "r²SCAN can give a metal moments that are too large, or that the real one lacks, and can choose the wrong order."], "values": {"formation_energy_eV_per_atom": -1.585, "energy_above_hull_meV_per_atom": 65, "cohesive_energy_eV_per_atom": 4.49, "band_gap_eV": 0.0, "states_at_fermi_level_per_eV_per_atom": 0.46, "unenhanced_sommerfeld_coefficient_mJ_per_K2_per_mol_of_atoms": 1.1, "density_g_per_cm3": 6.28, "volume_Å3_per_atom": 10.96, "magnetic_order": "ferromagnetic", "kind_of_order_is_decided_in_this_method": true, "net_moment_μB_per_formula_unit": 0.98, "formation_energy_with_spin_orbit_eV_per_atom": -1.607, "band_gap_with_spin_orbit_eV": 0.0, "states_at_fermi_level_with_spin_orbit_per_eV_per_atom": 0.37, "dimensions_of_bonding": 3, "is_polar": false, "nearest_neighbours_Å": {"Pt–O": 1.95, "Li–O": 1.97, "Mg–O": 2.05}, "neighbours": {"Li": "4 O (2 at 1.97 and 2 at 2.06 Å) [LiO₄ tetrahedron]", "Mg": "6 O (4 at 2.05 and 2 at 2.10 Å) [MgO₆ octahedron, angles 82 to 98°]", "Pt": "6 O (2 at 1.95 and 4 at 2.01 Å) [PtO₆ octahedron, angles 82 to 98°]", "O1": "1 Pt at 1.95 Å, 1 Li at 1.97 Å and 2 Mg at 2.05 Å", "O2": "2 Pt at 2.01 Å, 1 Li at 2.06 Å and 1 Mg at 2.10 Å"}, "shortest_distances_of_other_pairs_Å": {"Mg–Mg": 2.98, "Mg–Pt": 3.0, "Pt–Pt": 3.04, "Li–Pt": 3.4, "Li–Li": 3.5, "Li–Mg": 3.51}, "lowest_mixture_of_other_formulas": [{"formula": "Li2MgPt3O8", "space_group": "R-3m", "share_of_atoms": 0.364, "formation_energy_eV_per_atom": -1.381, "structure_is_by_analogy": true}, {"formula": "Mg6PtO8", "space_group": "Fm-3m", "share_of_atoms": 0.292, "formation_energy_eV_per_atom": -2.526, "structure_is_from": "our own calculations"}, {"formula": "Li2PtO3", "space_group": "C2", "share_of_atoms": 0.273, "formation_energy_eV_per_atom": -1.495, "structure_is_from": "the Materials Project"}, {"formula": "O2", "space_group": "C2/m", "share_of_atoms": 0.071, "formation_energy_eV_per_atom": -0.028, "structure_is_from": "the Materials Project"}], "energy_above_that_mixture_meV_per_atom": 65}, "structure": {"cell": {"a": 5.96, "b": 6.077, "c": 8.475}, "sites": [["Li", "4e", 0, 0.25, 0.6415], ["Mg", "4c", 0.25, 0.25, 0.25], ["Pt", "4a", 0, 0, 0], ["O", "8h", 0, 0.0191, 0.2299], ["O", "8i", 0.2215, 0.25, 0.003]], "relaxed_in": "r²SCAN", "before_relaxation": {"source": "a calculated one from the Alexandria database", "space_group": "Imma", "cell": {"a": 6.027, "b": 6.174, "c": 8.612}, "sites": [["Li", "4e", 0, 0.25, 0.6434], ["Mg", "4c", 0.25, 0.25, 0.25], ["Pt", "4a", 0, 0, 0], ["O", "8h", 0, 0.0201, 0.2298], ["O", "8i", 0.2215, 0.25, 0.0031]]}}, "notes_on_the_results": {"notes": ["Through its 4 O, Li shares corners with 6 Mg and 6 Pt. Through its 6 O, Mg shares edges with 2 Mg and 4 Pt, and corners with 6 Li. Through its 6 O, Pt shares edges with 4 Mg and 2 Pt, and corners with 6 Li."]}, "run_times": {"relaxation_and_ground_state": ["The learned potential PET-MAD, first guess at the structure, which DFT may not use (14 atoms): 11 s on 4 vCPUs (AMD EPYC).", "Our DFT code, r²SCAN single point, 5 runs (14 atoms): from 12 s (4×4×4 k-mesh, spin-polarised) to 27 s (200 k-points, spin-polarised, light settings) on 4 vCPUs (Intel Xeon), summing to 97 s.", "Our DFT code, r²SCAN single point, 9 runs (spin-polarised): from 12 s (28 atoms, 96 k-points, light settings) to 40 s (28 atoms, 288 k-points) on 16 vCPUs, summing to 3.0 min.", "Our DFT code, r²SCAN relaxation, 2 runs (spin-polarised): 12 s (14 atoms, 288 k-points, 6 steps) and 32 s (28 atoms, 147 k-points, 5 steps) on 16 vCPUs (Intel Xeon).", "Our DFT code, r²SCAN single point with band energies, 3 runs (14 atoms, 576 k-points, spin-polarised): from 17 s (bands at 36 k-points) to 33 s (bands at 244 k-points) on 16 vCPUs (Intel Xeon), summing to 78 s.", "Our DFT code, r²SCAN single point with density of states (14 atoms, 5×5×5 k-mesh, 10×10×10 k-mesh for the density of states, spin-polarised): 14 s on 16 vCPUs (AMD EPYC).", "Our DFT code, r²SCAN+SOC single point with density of states (14 atoms, 5×5×5 k-mesh, 10×10×10 k-mesh for the density of states): 45 s on 16 vCPUs (Intel Xeon).", "Together these used 1.7 vCPU-hours."]}}